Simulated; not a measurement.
{"formula": "Ba0.9Ca0.1MoO4", "space_group": "I4_1/a", "property": "random alloy", "of": {"alloy": "Ba1-xCaxMoO4", "x": 0.1}, "method": {"name": "r²SCAN on a special quasirandom cell of 120 atoms, at 0 K and without the entropy of mixing; the gap is HSE06's without spin–orbit coupling, self-consistent on one k-point, plus what a dense mesh adds in the end members, and with degenerate band edges averaged", "program": "The DFT code, and icet 4.0 for the arrangement"}, "notes": ["A point with no name holds a band edge of an end member, and in the alloy may lie on a valley's slope.", "In our tests two codes' mixing energies differed by up to 1.3 meV per atom, which here would be 0.09 eV in the interaction parameter.", "The cell holds only 2 Ca atoms, so it is a rough stand-in for a random alloy, above all for the bowing.", "The distances are means over each shared site's 8 nearest atoms.", "The formation energy is relative to bcc Ba, fcc Ca, bcc Mo and O₂ molecules.", "Coordinates of k are in the reciprocal axes of the conventional cell."], "values": {"band_gap_eV": 5.47, "band_gap_with_spin_orbit_eV": 5.47, "gap_type": "direct", "valence_top_at": "Γ", "conduction_bottom_at": "Γ", "gaps_to_the_conduction_edge_at_other_points_eV": {"near k = (0.38, 0.36, 1)": 5.62}, "bowing_at_this_x_eV": 0.47, "end_members_gaps_in_this_structure_eV": {"BaMoO4": 5.59, "CaMoO4": 4.88}, "mixing_energy_meV_per_atom": 7.8, "interaction_parameter_eV_per_shared_site": 0.517, "formation_energy_eV_per_atom": -2.753, "density_g_per_cm3": 4.86, "volume_Å3_per_atom": 16.37, "volume_above_vegards_law_percent": 0.1, "mean_nearest_neighbour_distances_Å": {"Ba–O": 2.76, "Ca–O": 2.57}}, "structure": {"origin_choice": 2, "cell": {"a": 5.577, "c": 12.632}, "sites": [[{"Ba": 0.9, "Ca": 0.1}, "4a", 0, 0.25, 0.125], ["Mo", "4b", 0, 0.25, 0.625], ["O", "16f", 0.1233, 0.0169, 0.7031]], "relaxed_in": "r²SCAN", "starting_structure": "one between the relaxed BaMoO4 and CaMoO4, both begun in the structure of BaMoO4, which is a measured one from the Crystallography Open Database"}, "ground_state": {"method": "r²SCAN", "program": "dft", "energy_above_hull_meV_per_atom": 8}, "notes_on_the_results": {"notes": ["The structure is the supercell's average, in BaMoO4's symmetry, and the atoms lie up to 0.24 Å from its sites. A learned potential took the relaxation's first steps, and DFT finished it."], "on_the_method": {"known_error": "In our tests on 35 oxides of early transition metals to which it gave over 4 eV, HSE06's gap was always wider than the measured one, mostly an edge of absorption, by 1.0 eV on average."}}, "run_times": {"this_property": ["r²SCAN single point, 2 runs (12 atoms): 10 s (4×4×4 k-mesh, spin-polarised) and 10 s (200 k-points) on 4 vCPUs (Intel Xeon).", "r²SCAN relaxation (12 atoms, 4×4×4 k-mesh, 5 steps): 11 s on 4 vCPUs (Intel Xeon).", "r²SCAN single point with band energies, 2 runs (12 atoms, 4×4×4 k-mesh): 8 s (bands at 3 k-points) and 12 s (bands at 44 k-points) on 4 vCPUs (Intel Xeon).", "The learned potential PET-MAD, first guess at the structure, which DFT may not use (12 atoms): 10 s on 4 vCPUs (AMD EPYC).", "r²SCAN single point, 5 runs (12 atoms): from 5 s (75 k-points, spin-polarised) to 10 s (80 k-points) on 4 vCPUs (AMD EPYC), summing to 33 s.", "r²SCAN relaxation, 2 runs (12 atoms): 6 s (75 k-points, 5 steps) and 6 s (32 k-points, 6 steps) on 4 vCPUs (AMD EPYC).", "r²SCAN relaxation (120 atoms, 2×2×2 k-mesh, 4 steps): 83 s on 16 vCPUs (Intel Xeon).", "r²SCAN single point with band energies, 4 runs (12 atoms): from 2 s (10 k-points, bands at 2 k-points) to 7 s (75 k-points, bands at 80 k-points) on 4 vCPUs (AMD EPYC), summing to 18 s.", "r²SCAN single point with band energies (120 atoms, 1 k-point, bands at 5 k-points): 64 s on 16 vCPUs (Intel Xeon).", "The learned potential PET-MAD, relaxations of the shaken end members, with the choice of their supercell (120 atoms): 68 s on 4 vCPUs (AMD EPYC).", "HSE06 single point with band energies, 4 runs (12 atoms, bands at 2 k-points): from 7 s to 23 s (both of those: 32 k-points) on 16 vCPUs (AMD EPYC), summing to 55 s.", "icet and the learned potential PET-MAD, search for a special quasirandom structure, and its relaxation to start DFT from (120 atoms): 62 s on 4 vCPUs (AMD EPYC).", "r²SCAN+SOC single point with band energies, 2 runs (12 atoms, 10 k-points, bands at 2 k-points): 5 to 11 s each on 4 vCPUs (AMD EPYC).", "HSE06 single point with unfolded bands (120 atoms, 1 k-point, bands at 2 k-points): 39 min on 16 vCPUs (Intel Xeon).", "Together these used 12 vCPU-hours.", "Its runs, timed or not, include those on its pure end members."]}}